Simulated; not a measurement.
{"reaction": "[Mn(C₂H₇NO)(H₂O)₄]²⁺ + C₂H₇NO ⇌ [Mn(C₂H₇NO)₂(H₂O)₂]²⁺ + 2 H₂O", "what": "Binding of C₂H₇NO, to give Mn(II) with 2 × ethanolamine, at a net charge of +2", "ligand": {"name": "ethanolamine", "as_a_neutral_molecule": "C₂H₇NO", "SMILES_without_its_movable_protons,_and_with_its_donors_numbered": "[NH2:1]CC[O-:2]"}, "about": "An equilibrium in water at 25 °C and infinite dilution, of the sort that decides what wet etches, cleans and polishes dissolve and keep in solution. A complex here has one central atom, and is given in its lowest form found, with whatever number of bound waters that has. Ions and ligands are crossed to fill series, so many of these species would really precipitate, polymerise or react further, or form too slowly to be seen, and none of that is considered.", "series": ["Binding of C₂H₇NO, to give M(II) with 2 × ethanolamine, at a net charge of +2", "Binding of L, with a charge of 0, to give Mn(II) with 2 × L, at a net charge of +2", "Binding of C₂H₇NO, to give Mn(II) with n × ethanolamine, at a net charge of +2"], "method": {"solvent": "There are two models of the water, both inside a continuum. The fuller one gives each solute 12 explicit outer waters, beyond any that are bound to its centre. The other has no outer waters. The continuum has no hydrogen bonds, and hydrates small or highly charged ions too weakly, so without outer waters a reaction that neutralises charge is often too favourable by many powers of ten.", "structures": "The learned potential OrbMol-v2, with a cheap continuum and corrections from DFT, searched the number of bound waters, the donors, the protons' places, the shape and the conformation. The lowest forms were then relaxed in B3LYP-D4 by PySCF, in C-PCM water with SMD's radii, with def2-SVP on H to F, def2-TZVP on heavier atoms (less the main groups' f functions), and diffuse functions on N, chalcogens and halogens. They were ranked by their free energy in ωB97M-V, the main method, less 8 kJ/mol for each bound water, which is our estimate of its gain from outer waters. The lowest was given outer waters, as were any close second and any likely form with one or two more bound waters, which may last only among outer ones. The lowest of those was then taken, by that method and the potential's vibrations, or by DFT's own where those were in doubt. It's used in every method. The model with no outer waters uses the form from which that cluster was begun, which needn't be its own lowest. Except under its clusters, a species is described below as it is with no outer waters.", "outer_waters": "The learned potential searched about 250 arrangements of the outer waters on that form, and B3LYP-D4 relaxed the whole of the likeliest cluster in which the solute keeps its protons and ligands. Its vibrations are from one-sided differences of DFT's forces, less the potential's estimate of their anharmonic error. A solute X has the chemical potential of X(H₂O)₁₂, less that of (H₂O)₁₂ at a twelfth of the liquid's concentration. One minimum so stands for the liquid's many arrangements. Bound waters may come off as it relaxes, which leaves more than 12 outer ones, and those further ones are subtracted at water's own chemical potential. The solute's conformation isn't searched again among the waters, so it may keep an inner hydrogen bond that they would really open. A free ligand, or an ion with only water's ligands, usually has the mean of two or three independent searches. Any CCSD(T) value with outer waters is ωB97M-V's, plus what CCSD(T) changes in the reaction without them, in which each proton is for this counted as H₃O⁺ less H₂O. There is none if a species has another form among the waters.", "free_energies": "All methods share the terms for nuclear motion: a rigid rotor with B3LYP-D4's unscaled harmonic vibrations, from differences of its forces, with Grimme's free-rotor entropy for modes under about 100 cm⁻¹. Small imaginary wavenumbers, which waters' nearly free turns often give, count as real. The terms include the spin's multiplicity and the symmetry number, which for a complex and its clusters is that of its donors on the nearest ideal polyhedron, halved if it's chiral and its ligand isn't. A linear complex has the whole molecule's, if that is larger. Other forms, conformers and orbital degeneracy aren't counted. Solutes are at 1 mol/L, and water is the pure liquid.", "energies": "Final energies are single points by PySCF, in the def2-TZVPD basis with density fitting, in SMD's continuum of water at 25 °C, with SMD18's radii for Br and I and at least 2 Å for each metal. Elements past Kr have def2's scalar-relativistic core potentials, and there is no other relativity, no spin–orbit coupling and no counterpoise correction. The second continuum is C-PCM, with 1.2 times the van der Waals radii (1.32 Å for H, and at least 2.4 Å for metals) and no surface tensions. The values in a vacuum are on the same structures. There most ions with two or more negative charges don't bind their last electrons, which only the basis holds in. Open shells are unrestricted. Several fillings of the centre's open shell were tried where its levels lie close.", "water": "With outer waters, a water molecule's chemical potential is the step from (H₂O)₁₂ to (H₂O)₁₃, by the means of about 16 searches of each. Without them, it's that of one molecule in the continuum, at 55.34 mol/L.", "properties": "Charges, spins and Wiberg's bond orders are of ωB97M-V's orbitals in SMD, in intrinsic atomic orbitals that are built on the free atoms' Hartree–Fock orbitals. The frontier levels are that calculation's too, where the lowest empty one is often a diffuse state, and the dipole is about the centre of mass.", "tests": "Of 464 species that were searched again with twice the starts, 13 came out over 14 kJ/mol lower with outer waters, which is 2.5 powers of ten in a constant, and 13 as much higher. The largest fall was 25 kJ/mol. Of 925 searches of outer waters on ions that had several, 1 ended over 25 kJ/mol above their middle one, or the lower of two. Such a stray is left out, but wouldn't be noticed in a complex with a ligand, which nearly always has only one. In 189 reactions with no outer waters, ωB97M-V/def2-QZVPPD was 2.9 kJ/mol from the main method on average (4.2% of their free energies' mean size). In 189 reactions with no outer waters, ωB97M-V by Psi4 was 0.9 kJ/mol from the main method on average (1.3% of their free energies' mean size).", "runs": "The runs below include those on rival forms, whose warnings needn't apply to the forms that are used."}, "doubts": ["Some of these results are doubtful; see the notes after them."], "results": [{"model": "with 12 outer waters", "equation": "[Mn(C₂H₇NO)(H₂O)₄]²⁺ + C₂H₇NO ⇌ [Mn(C₂H₇NO)₂(H₂O)₂]²⁺ + 2 H₂O", "known_error": "Against 553 binding constants that were measured, or follow from measured constants, ωB97M-V's values with 12 outer waters were 2.5 powers of ten off on average (50% of their mean size), with a mean error of +1.8. The other methods' average misses were: PBE0-D3(BJ) 3.3, r²SCAN-D4 2.9, CCSD(T) 2.5 (on 131). Between like-charged cases that differ only in the ion or the ligand, the 2741 changes were off by 67% of their measured mean size, and 92% of the 1754 of a power of ten or more had the right sign. Within one oxidation state, the 2708 changes were off by 67% of their measured mean size, and 92% of the 1736 of a power of ten or more had the right sign. The check of ωB97M-V, whose marks were 2 powers of ten, 50% and 85%, was missed. For the 172 with a ligand that we class, like this one, as binding by two donors, the mean error was +2.3, with a standard deviation of 1.8. For the 78 with this case's charges, the mean error was +2.4, with a standard deviation of 1.8. For the 22 with this ion, the mean error was +1.9, with a standard deviation of 3.3. Too few have this ligand to give an error for those.", "scatter": "Independent searches of one solute's outer waters scatter by about 6 kJ/mol, which here is a standard deviation of about 1.5 in the value.", "log₁₀ K of binding": {"ωB97M-V": 3.4, "PBE0-D3(BJ)": 3.5, "r²SCAN-D4": 2.3}, "agreement": "The 3 methods agree in sign, and span 1.2, or 35% of ωB97M-V's value. They share the structures and the model of the water, whose errors aren't in that spread."}, {"model": "with no outer waters", "equation": "[Mn(C₂H₇NO)(H₂O)₄]²⁺ + C₂H₇NO ⇌ [Mn(C₂H₇NO)₂(H₂O)₂]²⁺ + 2 H₂O", "known_error": "Against 553 binding constants that were measured, or follow from measured constants, ωB97M-V's values with no outer waters were 9.3 powers of ten off on average (185% of their mean size), with a mean error of +9.3. The other methods' average misses were: PBE0-D3(BJ) 10.0, r²SCAN-D4 10.1, LC-ωPBE-D3(BJ) 10.4, CCSD(T) 9.1 (on 188). Between like-charged cases that differ only in the ion or the ligand, the 2741 changes were off by 121% of their measured mean size, and 93% of the 1754 of a power of ten or more had the right sign. Within one oxidation state, the 2708 changes were off by 120% of their measured mean size, and 93% of the 1736 of a power of ten or more had the right sign. The check of ωB97M-V, whose marks were 2 powers of ten, 50% and 85%, was missed. For the 172 with a ligand that we class, like this one, as binding by two donors, the mean error was +9.8, with a standard deviation of 4.6. For the 78 with this case's charges, the mean error was +4.3, with a standard deviation of 3.5. For the 22 with this ion, the mean error was +7.7, with a standard deviation of 5.3. Too few have this ligand to give an error for those.", "log₁₀ K of binding": {"ωB97M-V": 4.1, "PBE0-D3(BJ)": 4.6, "r²SCAN-D4": 3.9, "LC-ωPBE-D3(BJ)": 5.5}, "agreement": "The 4 methods agree in sign, and span 1.6, or 39% of ωB97M-V's value. They share the structures and the model of the water, whose errors aren't in that spread.", "in_another_continuum": {"ωB97M-V in C-PCM": 5.3}}], "free_energy's_parts_kJ_per_mol": {"ωB97M-V energy in a vacuum": -47.3, "ωB97M-V SMD solvation": 24.9, "B3LYP-D4 nuclear motion, with spin and symmetry": -1.1, "total with no outer waters": -23.5, "ωB97M-V change to the model with outer waters": 3.9, "total with 12 outer waters": -19.6}, "species": [{"species": "[Mn(C₂H₇NO)(H₂O)₄]²⁺", "spin": "sextet", "spins_tried": ["sextet"], "ωB97M-V_⟨S²⟩": 8.752, "coordination_number": 6, "shape": "octahedral", "opposite_each_other": ["H₂O and H₂O", "H₂O and alcohol OH of C₂H₇NO", "H₂O and amine N of C₂H₇NO"], "bonds_to_the_centre": [{"donor": "amine N of C₂H₇NO", "B3LYP-D4_lengths_Å": [2.236], "ωB97M-V_bond_orders": [0.2]}, {"donor": "alcohol OH of C₂H₇NO", "B3LYP-D4_lengths_Å": [2.249], "ωB97M-V_bond_orders": [0.14]}, {"donor": "H₂O", "B3LYP-D4_lengths_Å": [2.21, 2.213, 2.229, 2.232], "ωB97M-V_bond_orders": [0.15, 0.15, 0.14, 0.14]}], "ωB97M-V_charges_e": {"Mn": 1.46, "C₂H₇NO": 0.2, "H₂O, on average": 0.09}, "ωB97M-V_spin_on_the_centre": 4.81, "the_ligands'_movable_protons_are_on": {"alcohol O, bound to the centre": 1}, "most_positive_proton": {"on": "O", "ωB97M-V_charge_e": 0.436, "B3LYP-D4_bond_length_Å": 0.971}, "ωB97M-V_levels_eV": {"highest filled": -9.288, "lowest empty": 0.385}, "ωB97M-V_dipole_D": 5.66, "ωB97M-V_SMD_solvation_energy_kJ_per_mol": -834.3, "B3LYP-D4_zero_point_energy_kJ_per_mol": 515.2, "symmetry_number": 1, "searched": {"relaxations by the learned potential": 528, "constitutions ranked by DFT": 59, "forms that DFT began to relax": 11}, "other_forms": [{"form": "[Mn(C₂H₇NO)(H₂O)₅]²⁺", "spin": "sextet", "shape": "octahedral", "donors": {"amine N of C₂H₇NO": 1, "H₂O": 5}, "the_ligands'_movable_protons_are_on": {"alcohol O": 1}, "free_energy_above_it_with_no_outer_waters_kJ_per_mol": {"ωB97M-V": 16.6, "PBE0-D3(BJ)": 14.4, "r²SCAN-D4": 12.9, "LC-ωPBE-D3(BJ)": 20.6}}, {"form": "[Mn(C₂H₇NO)(H₂O)₃]²⁺", "spin": "sextet", "shape": "trigonal bipyramidal", "donors": {"amine N of C₂H₇NO": 1, "alcohol OH of C₂H₇NO": 1, "H₂O": 3}, "the_ligands'_movable_protons_are_on": {"alcohol O, bound to the centre": 1}, "free_energy_above_it_with_no_outer_waters_kJ_per_mol": {"ωB97M-V": 15.7, "PBE0-D3(BJ)": 11.6, "r²SCAN-D4": 15.9, "LC-ωPBE-D3(BJ)": 10.1}}], "forms_compared_with_outer_waters": {"about": "Each is from its own search, and as DFT left it. Their free energies are by ωB97M-V and the learned potential's vibrations, and are unsure by about 10 kJ/mol. ", "forms": [{"form": "[Mn(C₂H₇NO)(H₂O)₄]²⁺", "spin": "sextet", "shape": "octahedral", "donors": {"amine N of C₂H₇NO": 1, "alcohol OH of C₂H₇NO": 1, "H₂O": 4}, "the_ligands'_movable_protons_are_on": {"alcohol O, bound to the centre": 1}, "free_energy_kJ_per_mol": 0}, {"form": "[Mn(C₂H₇NO)(H₂O)₅]²⁺", "spin": "sextet", "shape": "octahedral", "donors": {"amine N of C₂H₇NO": 1, "H₂O": 5}, "the_ligands'_movable_protons_are_on": {"alcohol O": 1}, "free_energy_kJ_per_mol": 16}]}, "its_clusters_with_outer_waters": [{"hydrogen_bonds_given_to_the_outer_waters": 9, "hydrogen_bonds_taken_from_them": 4, "ωB97M-V_charge_on_them_e": 0.43, "B3LYP-D4_bonds_to_the_centre_Å": {"amine N of C₂H₇NO": [2.25], "alcohol OH of C₂H₇NO": [2.292], "H₂O": [2.207, 2.223, 2.226, 2.254]}, "ωB97M-V_chemical_potential_less_that_with_no_outer_waters_kJ_per_mol": -17.3}]}, {"species": "C₂H₇NO", "spin": "singlet", "the_ligands'_movable_protons_are_on": {"alcohol O": 1}, "most_positive_proton": {"on": "O", "ωB97M-V_charge_e": 0.397, "B3LYP-D4_bond_length_Å": 0.97}, "ωB97M-V_most_negative_donor's_charge_e": -0.72, "ωB97M-V_levels_eV": {"highest filled": -9.259, "lowest empty": 1.244}, "ωB97M-V_dipole_D": 1.69, "ωB97M-V_SMD_solvation_energy_kJ_per_mol": -39.8, "B3LYP-D4_zero_point_energy_kJ_per_mol": 255.5, "symmetry_number": 1, "searched": {"relaxations by the learned potential": 132, "constitutions ranked by DFT": 2, "forms that DFT began to relax": 4}, "its_clusters_with_outer_waters": [{"hydrogen_bonds_given_to_the_outer_waters": 1, "hydrogen_bonds_taken_from_them": 3, "ωB97M-V_charge_on_them_e": -0.17, "ωB97M-V_chemical_potential_less_that_with_no_outer_waters_kJ_per_mol": 5.1}, {"hydrogen_bonds_given_to_the_outer_waters": 2, "hydrogen_bonds_taken_from_them": 3, "ωB97M-V_charge_on_them_e": -0.16, "ωB97M-V_chemical_potential_less_that_with_no_outer_waters_kJ_per_mol": 7.3}, {"hydrogen_bonds_given_to_the_outer_waters": 1, "hydrogen_bonds_taken_from_them": 2, "ωB97M-V_charge_on_them_e": -0.12, "ωB97M-V_chemical_potential_less_that_with_no_outer_waters_kJ_per_mol": 11.8}]}, {"species": "[Mn(C₂H₇NO)₂(H₂O)₂]²⁺", "spin": "sextet", "spins_tried": ["sextet"], "ωB97M-V_⟨S²⟩": 8.752, "coordination_number": 6, "shape": "distorted octahedral", "opposite_each_other": ["H₂O and alcohol OH of C₂H₇NO", "H₂O and alcohol OH of C₂H₇NO", "amine N of C₂H₇NO and amine N of C₂H₇NO"], "bonds_to_the_centre": [{"donor": "amine N of C₂H₇NO", "B3LYP-D4_lengths_Å": [2.235, 2.235], "ωB97M-V_bond_orders": [0.2, 0.2]}, {"donor": "alcohol OH of C₂H₇NO", "B3LYP-D4_lengths_Å": [2.269, 2.272], "ωB97M-V_bond_orders": [0.13, 0.13]}, {"donor": "H₂O", "B3LYP-D4_lengths_Å": [2.227, 2.227], "ωB97M-V_bond_orders": [0.15, 0.15]}], "ωB97M-V_charges_e": {"Mn": 1.43, "C₂H₇NO, on average": 0.2, "H₂O, on average": 0.08}, "ωB97M-V_spin_on_the_centre": 4.8, "the_ligands'_movable_protons_are_on": {"alcohol O, bound to the centre": 2}, "most_positive_proton": {"on": "O", "ωB97M-V_charge_e": 0.435, "B3LYP-D4_bond_length_Å": 0.971}, "ωB97M-V_levels_eV": {"highest filled": -8.884, "lowest empty": 0.515}, "ωB97M-V_dipole_D": 4.93, "ωB97M-V_SMD_solvation_energy_kJ_per_mol": -787.6, "B3LYP-D4_zero_point_energy_kJ_per_mol": 652.5, "symmetry_number": 1.0, "searched": {"relaxations by the learned potential": 220, "constitutions ranked by DFT": 32, "forms that DFT began to relax": 9}, "other_forms": [{"form": "[Mn(C₂H₇NO)₂(H₂O)₃]²⁺", "spin": "sextet", "shape": "octahedral", "donors": {"amine N of C₂H₇NO": 2, "alcohol OH of C₂H₇NO": 1, "H₂O": 3}, "the_ligands'_movable_protons_are_on": {"alcohol O, bound to the centre": 1, "alcohol O": 1}, "free_energy_above_it_with_no_outer_waters_kJ_per_mol": {"ωB97M-V": 16.2, "PBE0-D3(BJ)": 14.2, "r²SCAN-D4": 12.9, "LC-ωPBE-D3(BJ)": 20.5}}], "B3LYP-D4_harmonic_wavenumbers_cm⁻¹": "37 43 46 52 59 75 81 98 113 123 130 196 197 208 234 262 271 286 296 305 310 342 351 394 396 467 480 484 487 578 586 866 868 888 889 992 993 1015 1017 1062 1063 1088 1089 1177 1179 1219 1222 1287 1288 1322 1322 1391 1391 1440 1442 1454 1456 1472 1473 1572 1575 1583 1585 3044 3045 3056 3056 3108 3108 3119 3120 3475 3476 3546 3547 3752 3754 3783 3783 3829 3830", "B3LYP-D4_atoms_Å": "Mn 0.000 0.000 0.000; N 1.815 -0.131 1.299; C 1.929 1.092 2.122; C 0.576 1.454 2.702; O -0.344 1.573 1.599; H 1.741 -0.953 1.904; H 2.668 -0.264 0.751; H 2.655 0.976 2.943; H 2.280 1.907 1.471; H 0.222 0.668 3.390; H 0.635 2.407 3.248; N -1.614 0.897 -1.259; C -1.101 2.102 -1.946; C 0.273 1.823 -2.522; O 1.106 1.367 -1.438; H -2.441 1.136 -0.706; H -1.930 0.209 -1.949; H -1.771 2.438 -2.754; H -1.032 2.911 -1.204; H 0.222 1.042 -3.298; H 0.697 2.738 -2.963; O 0.415 -1.739 -1.327; O -1.238 -1.438 1.166; H -1.246 1.717 1.926; H 1.974 1.092 -1.772; H 1.027 -1.589 -2.066; H 0.702 -2.572 -0.920; H -1.766 -1.068 1.892; H -1.840 -2.027 0.683", "forms_compared_with_outer_waters": {"about": "Each is from its own search, and as DFT left it. Their free energies are by ωB97M-V and the learned potential's vibrations, and are unsure by about 10 kJ/mol. ", "forms": [{"form": "[Mn(C₂H₇NO)₂(H₂O)₂]²⁺", "spin": "sextet", "shape": "octahedral", "donors": {"amine N of C₂H₇NO": 2, "alcohol OH of C₂H₇NO": 2, "H₂O": 2}, "the_ligands'_movable_protons_are_on": {"alcohol O, bound to the centre": 2}, "free_energy_kJ_per_mol": 0}, {"form": "[Mn(C₂H₇NO)₂(H₂O)₃]²⁺", "spin": "sextet", "shape": "octahedral", "donors": {"amine N of C₂H₇NO": 2, "alcohol OH of C₂H₇NO": 1, "H₂O": 3}, "the_ligands'_movable_protons_are_on": {"alcohol O, bound to the centre": 1, "alcohol O": 1}, "free_energy_kJ_per_mol": 7}]}, "its_clusters_with_outer_waters": [{"hydrogen_bonds_given_to_the_outer_waters": 7, "hydrogen_bonds_taken_from_them": 2, "ωB97M-V_charge_on_them_e": 0.42, "B3LYP-D4_bonds_to_the_centre_Å": {"amine N of C₂H₇NO": [2.24, 2.241], "alcohol OH of C₂H₇NO": [2.277, 2.278], "H₂O": [2.21, 2.23]}, "ωB97M-V_chemical_potential_less_that_with_no_outer_waters_kJ_per_mol": -23.5}], "the_first_cluster's_B3LYP-D4_atoms_Å": "Mn 0.000 0.000 0.000; N 1.820 0.180 1.294; C 1.981 1.588 1.706; C 0.650 2.153 2.171; O -0.319 1.947 1.137; H 1.712 -0.417 2.118; H 2.662 -0.148 0.817; H 2.723 1.706 2.513; H 2.340 2.156 0.835; H 0.319 1.645 3.091; H 0.755 3.228 2.389; N -1.588 0.554 -1.480; C -1.108 1.676 -2.312; C 0.323 1.423 -2.753; O 1.113 1.207 -1.578; H -2.476 0.794 -1.030; H -1.785 -0.258 -2.071; H -1.738 1.835 -3.203; H -1.149 2.592 -1.703; H 0.372 0.534 -3.403; H 0.703 2.289 -3.317; O 0.510 -1.916 -1.020; O -1.193 -1.183 1.436; H -1.236 2.048 1.508; H 2.007 0.853 -1.808; H 0.989 -1.844 -1.889; H 1.095 -2.477 -0.450; H -1.435 -0.737 2.287; H -2.041 -1.535 1.064; O 0.788 -0.691 4.586; H 1.432 0.011 4.405; H -0.078 -0.309 4.325; O 0.642 -2.809 2.763; H 0.846 -2.131 3.447; H -0.068 -2.376 2.238; O -3.907 4.402 2.915; H -4.834 4.328 3.195; H -3.921 5.059 2.201; O -4.168 0.645 0.244; H -4.025 -0.331 0.240; H -5.122 0.772 0.130; O 3.508 0.055 -2.072; H 4.272 0.522 -2.439; H 3.845 -0.487 -1.310; O -3.457 -2.012 0.215; H -3.981 -2.737 0.588; H -3.003 -2.377 -0.592; O -1.961 -2.795 -1.876; H -1.943 -3.741 -2.085; H -1.053 -2.578 -1.554; O -1.790 0.087 3.767; H -2.492 -0.332 4.287; H -2.211 0.865 3.318; O 4.307 -1.591 -0.080; H 4.765 -1.267 0.710; H 3.593 -2.189 0.251; O 1.860 -1.720 -3.353; H 2.320 -2.545 -3.568; H 2.563 -1.105 -3.035; O 2.221 -3.215 0.646; H 2.370 -4.168 0.557; H 1.733 -3.090 1.508; O -2.782 2.008 2.163; H -3.222 2.857 2.404; H -3.361 1.552 1.503"}], "notes_on_the_results": {"doubts": ["[Mn(C₂H₇NO)(H₂O)₄]²⁺: In a cluster with outer waters: It has an imaginary wavenumber of 130i cm⁻¹, which was counted as real, so it may not be a minimum."]}, "run_times": ["a search by a learned potential (OrbMol-v2, with a cheap continuum), with single points by B3LYP-D4 in C-PCM water in PySCF, 3 runs (3 to 30 atoms): 18 to 563 s each on 8 vCPUs (AMD EPYC).", "relaxation of the likeliest forms by B3LYP-D4 in C-PCM water, in PySCF, 3 runs (27 to 35 atoms): 149 to 1,063 s each on 16 vCPUs (AMD EPYC, Intel Xeon).", "a search by a learned potential (OrbMol-v2, with a cheap continuum), with single points and forces by B3LYP-D4 in C-PCM water in PySCF, 2 runs (30 atoms): 636 to 908 s each on 8 vCPUs (AMD EPYC, Intel Xeon).", "relaxation of the likeliest forms by B3LYP-D4 in C-PCM water, in PySCF (24 atoms): 320 s on 8 vCPUs (AMD EPYC).", "relaxation of the likeliest forms by B3LYP-D4 in C-PCM water, in PySCF, 2 runs (3 to 11 atoms): 17 to 141 s each on 4 vCPUs (AMD EPYC, Intel Xeon).", "vibrations by B3LYP-D4 in C-PCM water, in PySCF, 2 runs (3 to 11 atoms): 5 to 93 s each on 4 vCPUs (AMD EPYC).", "def2-TZVPD single points in PySCF, in four functionals in SMD water, and in ωB97M-V also in C-PCM and a vacuum, 11 runs (3 to 29 atoms): 11 to 1,291 s each on 4 vCPUs (AMD EPYC, Intel Xeon).", "vibrations by B3LYP-D4 in C-PCM water, in PySCF, 4 runs (21 to 29 atoms): 525 to 958 s each on 16 vCPUs (AMD EPYC, Intel Xeon).", "a search of outer waters by a learned potential (OrbMol-v2, with a cheap continuum), 7 runs (47 to 68 atoms): 714 to 1,866 s each on 32 vCPUs (AMD EPYC).", "relaxation with outer waters by B3LYP-D4 in C-PCM water, in PySCF, 4 runs (60 to 68 atoms): 660 to 1,455 s each on 32 vCPUs (AMD EPYC, Intel Xeon).", "def2-TZVPD single points in PySCF, in three functionals in SMD water, 4 runs (60 to 68 atoms): 789 to 1,663 s each on 32 vCPUs (AMD EPYC).", "vibrations with outer waters by B3LYP-D4 in C-PCM water, in PySCF, 12 runs (47 to 65 atoms): 1,372 to 2,426 s each on 32 vCPUs (AMD EPYC, Intel Xeon).", "relaxation with outer waters by B3LYP-D4 in C-PCM water, in PySCF, 3 runs (47 atoms): 538 to 702 s each on 16 vCPUs (AMD EPYC, Intel Xeon).", "def2-TZVPD single points in PySCF, in three functionals in SMD water, 3 runs (47 atoms): 525 to 558 s each on 16 vCPUs (AMD EPYC, Intel Xeon).", "a search by a learned potential (OrbMol-v2, with a cheap continuum), with single points and forces by B3LYP-D4 in C-PCM water in PySCF (38 atoms): 913 s on 16 vCPUs (AMD EPYC).", "def2-TZVPD single points in PySCF, in four functionals in SMD water, and in ωB97M-V also in C-PCM and a vacuum, 3 runs (32 to 35 atoms): 843 to 1,501 s each on 8 vCPUs (AMD EPYC, Intel Xeon).", "vibrations by B3LYP-D4 in C-PCM water, in PySCF (32 atoms): 863 s on 32 vCPUs (AMD EPYC)."]}